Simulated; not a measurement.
{"material": "amorphous In₆₁Zn₃₀Sn₉ oxide", "family": "amorphous oxide semiconductors", "design": {"base": "In", "second": "Sn", "second_percent": 9, "third": "Zn", "third_percent": 30, "fourth": null, "fourth_percent": 0}, "nominal_atomic_percent": {"In": 25.47, "O": 58.25, "Sn": 3.76, "Zn": 12.53}, "method": "One cell of this glass, which learned potentials quenched from the melt and DFT then relaxed. One cell's values scatter about the glass's. Springs kept the hot anions from pairing. So fast a quench leaves more disorder than a real glass has, and the composition may really crystallise or unmix. VASP then calculated the cells in r²SCAN+rVV10 at one k-point, without spin. A cell counts as relaxed if no force is over 0.15 eV/Å. A learned potential proposes how the ions follow a strain or a field, and directions in which it slides are pinned. That can leave one cell's modulus a fifth too high. The moduli are Voigt's averages, an upper bound. Neighbours are counted within 1.32 times the cation's usual distance to its three nearest anions, and their means are over the cations. The mean bond length averages each kind of bond's median. The formation energy is from the elements' crystals and molecules, whose runs had their own cutoff and k-meshes, with no correction. The electrons' responses are plain r²SCAN's. ε∞ is from our DFT code, by perturbation theory on a 3×3×3 mesh, with the cells as VASP had relaxed them. The ions' part of κ is VASP's, with Born charges from a finite field at one k-point. The spectrum is VASP's, of independent electrons on a 3×3×3 mesh, with the empty bands raised by HSE06's shift. Tauc's line is fitted where α is 30,000 to 200,000 per cm, and no gap is given where it ends well below the cells' lowest transitions. The index is at 633 nm, from our DFT code's ε∞, with that spectrum's dispersion.", "check_against_measurements": {"summary": "Against measurements on dense films and bulk glasses of oxides and oxynitrides, this method's mean error, and its root-mean-square error in a change, were: density 1% low and 5% (45 cases); Young's modulus 18% low and 21% (29 cases); index 1% high and 3% (34 cases); dielectric constant κ 3% low and 37% (76 cases); Tauc gap 13% low and 23% (31 cases, and 1 with no value). Over amorphous materials of all sorts, they were 1% high and 2% for 50 bond lengths, and 1% high and 13% for 53 coordination numbers. No formation energy or thermal conductivity was compared. Those cases had ε∞ from VASP's finite field at one k-point, so the index and κ with our DFT code's ε∞ haven't been compared with measurements.", "properties": {"density": {"bar": "met", "least_change_taken_as_resolved": "12%"}, "Young's modulus": {"bar": "missed, with an error in a change of 21% (23% among films), against a bar of 11% and 64% for predicting no change", "least_change_taken_as_resolved": "26%"}, "refractive index": {"bar": "missed, with an error in a change of 4.1% among films, against a bar of 3.5% and 19% for predicting no change", "least_change_taken_as_resolved": "7%"}, "dielectric constant κ": {"bar": "missed, with an error in a change of 37% (45% among films), against a bar of 15% and 90% for predicting no change", "least_change_taken_as_resolved": "57%"}, "mean bond length": {"bar": "missed, with an error in a change of 2.7% among films, against a bar of 2% and 22% for predicting no change", "least_change_taken_as_resolved": "4%"}, "mean coordination number": {"bar": "missed, with an error in a change of 13% (15% among films), against a bar of 10% and 69% for predicting no change", "least_change_taken_as_resolved": "17%"}}}, "atoms_in_the_cell": {"In": 26, "O": 60, "Sn": 4, "Zn": 13}, "density_g_per_cm3": 6.408, "youngs_modulus_gpa": 98.419, "mean_coordination": 5.163, "mean_bond_length_angstrom": 2.101, "formation_energy_ev_per_atom": -1.705, "static_dielectric_constant": 14.451, "refractive_index": 2.166, "bulk_modulus_gpa": 97.197, "shear_modulus_gpa": 36.965, "electronic_dielectric_constant": 4.386, "hse06_gap_between_levels_at_gamma_ev": 2.177, "failures": [], "structure_from_the_learned_potential": {"cubic_cell_side_angstrom": 11.113, "positions_angstrom": {"In": [[7.744, 7.638, 6.746], [10.435, 4.861, 7.8], [8.661, 8.422, 0.982], [0.406, 6.94, 0.434], [10.873, 4.111, 2.366], [9.979, 10.538, 6.389], [7.013, 2.051, 3.117], [3.1, 3.605, 7.527], [2.773, 0.443, 6.729], [4.119, 10.993, 3.659], [6.537, 4.461, 7.874], [5.976, 7.718, 3.072], [5.501, 4.882, 4.832], [2.245, 2.863, 3.849], [0.111, 1.156, 9.105], [8.632, 5.068, 4.918], [9.877, 9.356, 9.494], [3.318, 8.505, 0.313], [0.386, 7.804, 6.235], [4.349, 2.947, 1.649], [3.189, 5.991, 2.62], [1.088, 8.924, 3.139], [3.547, 8.221, 5.465], [5.389, 8.986, 8.713], [7.847, 5.065, 1.857], [2.064, 3.749, 10.875]], "O": [[4.426, 6.713, 4.282], [3.382, 10.299, 8.616], [7.827, 1.914, 10.472], [5.854, 9.645, 3.91], [6.819, 0.761, 4.964], [7.227, 3.435, 4.666], [1.512, 4.848, 3.339], [2.553, 4.76, 9.112], [9.247, 0.141, 8.491], [9.796, 7.512, 10.453], [9.501, 6.948, 5.699], [4.08, 3.999, 3.524], [3.81, 1.741, 7.983], [4.76, 4.492, 6.748], [0.601, 10.88, 2.4], [9.864, 3.887, 6.07], [9.602, 1.116, 5.325], [5.162, 1.236, 2.55], [0.444, 4.862, 0.506], [9.012, 3.331, 1.817], [2.801, 1.12, 4.713], [10.673, 3.107, 8.848], [1.752, 3.538, 5.94], [3.614, 4.846, 0.806], [0.15, 2.505, 3.702], [10.529, 8.091, 1.995], [2.024, 1.678, 10.107], [1.66, 7.208, 4.688], [3.072, 10.632, 0.421], [1.697, 7.752, 10.071], [8.531, 0.64, 2.583], [8.435, 10.114, 10.855], [6.401, 3.528, 1.576], [5.626, 10.713, 10.24], [10.816, 9.274, 4.758], [10.83, 9.099, 7.689], [7.413, 2.553, 7.8], [7.538, 8.099, 8.765], [2.238, 2.328, 1.607], [5.629, 8.332, 6.632], [0.87, 5.974, 7.193], [8.616, 5.048, 8.759], [4.595, 2.365, 10.712], [4.161, 10.325, 5.831], [3.073, 9.257, 3.581], [0.572, 10.401, 10.064], [2.413, 8.131, 7.251], [6.421, 10.722, 7.846], [2.017, 7.528, 1.69], [6.895, 5.89, 3.542], [0.715, 0.776, 7.056], [7.997, 8.522, 2.928], [4.408, 7.581, 9.836], [10.781, 1.542, 0.16], [6.153, 4.914, 9.874], [9.59, 5.661, 3.132], [7.093, 5.702, 6.283], [8.115, 9.525, 5.762], [7.472, 6.68, 0.619], [4.723, 7.304, 1.469]], "Sn": [[3.904, 0.713, 9.852], [1.325, 0.583, 0.735], [7.422, 0.196, 9.484], [6.181, 10.242, 5.931]], "Zn": [[9.064, 1.58, 0.913], [5.016, 6.044, 10.978], [1.703, 9.304, 8.801], [1.383, 5.346, 5.258], [9.609, 7.676, 3.786], [7.939, 2.049, 6.017], [7.798, 10.313, 3.681], [6.341, 3.187, 10.725], [10.368, 0.809, 3.424], [11.103, 2.394, 5.791], [2.392, 6.622, 8.592], [7.986, 6.5, 9.857], [8.787, 3.01, 9.107]]}}, "structure_relaxed_by_dft": {"cubic_cell_side_angstrom": 11.095, "positions_angstrom": {"In": [[7.734, 7.634, 6.737], [10.44, 4.864, 7.786], [8.65, 8.409, 0.998], [0.403, 6.926, 0.434], [10.843, 4.091, 2.361], [9.967, 10.52, 6.393], [7.012, 2.051, 3.105], [3.089, 3.606, 7.527], [2.773, 0.448, 6.707], [4.12, 10.977, 3.625], [6.525, 4.473, 7.859], [5.966, 7.71, 3.048], [5.486, 4.876, 4.822], [2.236, 2.857, 3.845], [0.113, 1.163, 9.093], [8.621, 5.062, 4.919], [9.864, 9.343, 9.492], [3.306, 8.494, 0.302], [0.404, 7.787, 6.233], [4.339, 2.95, 1.641], [3.167, 5.985, 2.62], [1.09, 8.902, 3.129], [3.556, 8.213, 5.444], [5.357, 8.965, 8.688], [7.826, 5.056, 1.859], [2.036, 3.74, 10.856]], "O": [[4.417, 6.702, 4.26], [3.374, 10.276, 8.602], [7.822, 1.896, 10.452], [5.846, 9.627, 3.901], [6.791, 0.78, 4.956], [7.215, 3.439, 4.655], [1.499, 4.839, 3.326], [2.541, 4.764, 9.109], [9.231, 0.138, 8.475], [9.776, 7.498, 10.438], [9.499, 6.934, 5.71], [4.069, 3.981, 3.525], [3.818, 1.739, 7.961], [4.736, 4.514, 6.747], [0.588, 10.844, 2.383], [9.832, 3.868, 6.079], [9.575, 1.104, 5.317], [5.165, 1.231, 2.52], [0.42, 4.852, 0.504], [8.975, 3.303, 1.835], [2.784, 1.1, 4.686], [10.674, 3.118, 8.846], [1.749, 3.51, 5.934], [3.586, 4.844, 0.804], [0.144, 2.495, 3.694], [10.513, 8.08, 1.995], [2.03, 1.677, 10.08], [1.665, 7.202, 4.658], [3.075, 10.616, 0.423], [1.676, 7.755, 10.055], [8.516, 0.623, 2.579], [8.423, 10.105, 10.86], [6.378, 3.533, 1.572], [5.612, 10.664, 10.241], [10.819, 9.272, 4.767], [10.828, 9.077, 7.693], [7.381, 2.56, 7.794], [7.521, 8.11, 8.758], [2.233, 2.32, 1.609], [5.625, 8.316, 6.613], [0.897, 5.953, 7.161], [8.613, 5.052, 8.736], [4.604, 2.356, 10.692], [4.155, 10.312, 5.816], [3.076, 9.242, 3.561], [0.561, 10.391, 10.074], [2.427, 8.122, 7.227], [6.386, 10.724, 7.839], [2.013, 7.515, 1.679], [6.88, 5.885, 3.537], [0.712, 0.763, 7.05], [7.993, 8.492, 2.947], [4.346, 7.527, 9.763], [10.779, 1.574, 0.166], [6.155, 4.915, 9.861], [9.578, 5.646, 3.127], [7.077, 5.707, 6.271], [8.107, 9.518, 5.763], [7.465, 6.675, 0.633], [4.723, 7.31, 1.434]], "Sn": [[3.904, 0.71, 9.832], [1.325, 0.579, 0.732], [7.405, 0.175, 9.478], [6.172, 10.237, 5.922]], "Zn": [[9.054, 1.55, 0.907], [4.987, 6.021, 10.948], [1.681, 9.296, 8.775], [1.385, 5.331, 5.246], [9.608, 7.65, 3.788], [7.927, 2.062, 6.01], [7.8, 10.288, 3.687], [6.352, 3.182, 10.705], [10.352, 0.793, 3.427], [11.079, 2.384, 5.782], [2.491, 6.645, 8.615], [7.976, 6.494, 9.849], [8.777, 3.008, 9.088]]}}, "run_times": ["r²SCAN response to a field in our DFT code, 4 runs (100 to 103 atoms): 30 to 47 s each on one H100."]}